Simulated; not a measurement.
{"formula": "CePu2N4", "space_group": "Fd-3m", "property": "band gap", "method": {"name": "HSE06, without phonons or spin–orbit coupling", "program": "dft", "known_error": "We have no test on such magnets, and in our tests on four magnetic dioxides of actinides HSE06 missed the measured gap by 0.3 eV on average."}, "notes": ["Whether the gap is direct is judged in the zone of the magnetic cell, which is twice as large as the crystal's primitive cell and folds its bands.", "Spin–orbit coupling, which is left out, splits the 5f bands of plutonium, and may change this gap markedly.", "HSE06 with spin–orbit coupling isn't set up here for magnets.", "The remaining notes are on the crystal's structure and ground state.", "A partly filled 5f shell has several states in r²SCAN, and a calculation can end in one that is up to 0.1 eV per atom above the lowest, with another gap and another ranking of the magnetic orders.", "r²SCAN puts the filled 5f levels of plutonium too high and the empty ones too low, so the real gap may be much wider than r²SCAN's.", "The ground state's two gaps alone don't show whether spin–orbit coupling has inverted the bands.", "r²SCAN can choose the wrong magnetic order, or give one to a crystal that really has none."], "caution": "The crystal's structure or ground state is in some doubt; see the notes after the results.", "values": {"band_gap_eV": 1.04, "gap_type": "direct", "least_direct_gap_eV": 1.04, "band_gap_with_spin_orbit_eV": null}, "structure": {"origin_choice": 2, "cell": {"a": 9.751}, "sites": [["Ce", "8a", 0.125, 0.125, 0.125], ["Pu", "16d", 0.5, 0.5, 0.5], ["N", "32e", 0.2612, 0.2612, 0.2612]], "relaxed_in": "r²SCAN", "starting_structure": "a calculated one from the Alexandria database"}, "ground_state": {"method": "r²SCAN", "program": "dft", "energy_above_hull_meV_per_atom": 46, "band_gap_eV": 0.15, "band_gap_with_spin_orbit_eV": 0.06, "magnetic_order": "antiferromagnetic"}, "notes_on_the_results": {"notes": ["The remaining notes are on the crystal's structure and ground state.", "The ground state's moments on plutonium are the spins alone, without the orbital moments that spin–orbit coupling brings. The real moments on plutonium, and their order, may be quite different, or they may vanish.", "Against the structure on which the magnetic orders were first compared, the lowest one's relaxation shifts atoms by up to 0.06 Å."]}, "run_times": {"this_property": ["HSE06 single point with band energies (28 atoms, 3×3×3 k-mesh, bands at 5 k-points, spin-polarised): 23 min on 16 vCPUs (Intel Xeon).", "HSE06 single point with band energies (28 atoms, 3×3×3 k-mesh, bands at 5 k-points, spin-polarised): 10 min on 32 vCPUs (Intel Xeon).", "PBEsol+U single point, 2 runs (28 atoms, 8 k-points, spin-polarised): 74 to 94 s each on 4 vCPUs (Intel Xeon).", "PBEsol+U search for the lowest filling of the orbitals (28 atoms, 8 k-points, spin-polarised, light settings): 4.4 min on 4 vCPUs (Intel Xeon).", "Together these used 12 vCPU-hours."]}}